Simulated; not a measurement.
{"formula": "Sr2BiMgO6", "space_group": "P2_1/c", "property": "relaxed structure and formation energy", "method": {"name": "r²SCAN", "program": "dft", "known_error": "On oxides and halides in our tests, it missed measured formation enthalpies by 0.07 eV per atom and volumes by 1% on average. Its competing phases and elements may have used any of our builds. Put on one zero, their energies agreed within 0.13 meV per atom in nine of ten, but about one magnetic run in fifty ended in another state."}, "notes": ["A learned potential took the relaxation's first steps, and DFT finished it. No distortion of lower symmetry was looked for, except any that an order of spins or orbitals brings, so the crystal may be unstable against one.", "The values with spin–orbit coupling rest on a further run, with no atom moved and the spins started along c. All the others leave it out. In our tests on four compounds of Pb, formation energies lay 0.12 eV per atom below measured enthalpies on average without the coupling, and 0.03 below with it.", "The hull is built from a list of measured and predicted phases of these elements, in the same method. Most of those were relaxed by a learned potential and then loosely by DFT, which in a few left the potential's cell as it was.", "Without spin–orbit coupling, which lowers free atoms of Tl, Pb, Bi and Po, the cohesive energy is too high.", "The states at the Fermi level are averaged over about 0.1 eV.", "A label such as O1 counts that element's sites, in the structure's order.", "Through its 9 O, Sr shares faces with 1 Bi and 1 Mg, edges with 6 Sr, 3 Bi and 3 Mg, and corners with 6 Sr. Through its 6 O, Bi shares faces with 2 Sr, edges with 6 Sr, and corners with 6 Mg. Through its 6 O, Mg shares faces with 2 Sr, edges with 6 Sr, and corners with 6 Bi.", "Our list of phases has no other structure of this formula, so none was compared.", "r²SCAN can give a metal moments that are too large, or that the real one lacks, and can choose the wrong order."], "caution": "Some of these results are doubtful; see the notes after them.", "structure": {"cell": {"a": 5.796, "b": 5.759, "c": 9.958, "beta": 125.2}, "sites": [["Sr", "4e", 0.2577, 0.0274, 0.7516], ["Bi", "2a", 0, 0, 0], ["Mg", "2d", 0.5, 0, 0.5], ["O", "4e", 0.1811, 0.0142, 0.2511], ["O", "4e", 0.2578, 0.7201, 0.0372], ["O", "4e", 0.3157, 0.2217, 0.036]], "relaxed_in": "r²SCAN", "before_relaxation": {"source": "a calculated one from the Alexandria database", "space_group": "P2_1/c", "cell": {"a": 5.844, "b": 5.883, "c": 10.08, "beta": 125.04}, "sites": [["Sr", "4e", 0.2603, 0.0355, 0.7516], ["Bi", "2a", 0, 0, 0], ["Mg", "2d", 0.5, 0, 0.5], ["O", "4e", 0.1753, 0.0211, 0.252], ["O", "4e", 0.2568, 0.7148, 0.0412], ["O", "4e", 0.3262, 0.2167, 0.0393]]}}, "values": {"formation_energy_eV_per_atom": -2.165, "energy_above_hull_meV_per_atom": 87, "cohesive_energy_eV_per_atom": 4.63, "band_gap_eV": 0.0, "states_at_fermi_level_per_eV_per_atom": 0.59, "unenhanced_sommerfeld_coefficient_mJ_per_K2_per_mol_of_atoms": 1.4, "density_g_per_cm3": 6.17, "volume_Å3_per_atom": 13.58, "magnetic_order": "ferromagnetic", "kind_of_order_is_decided_in_this_method": false, "net_moment_μB_per_formula_unit": 1.0, "formation_energy_with_spin_orbit_eV_per_atom": -2.119, "band_gap_with_spin_orbit_eV": 0.0, "states_at_fermi_level_with_spin_orbit_per_eV_per_atom": 0.6, "dimensions_of_bonding": 3, "is_polar": false, "nearest_neighbours_Å": {"Mg–O": 2.07, "Bi–O": 2.08, "Sr–O": 2.54}, "neighbours": {"Sr": "9 O at 2.54 to 3.15 Å [3 more O at 3.28 to 3.37 Å]", "Bi": "6 O (4 at 2.08 and 2 at 2.09 Å) [BiO₆ octahedron]", "Mg": "6 O (4 at 2.07 and 2 at 2.08 Å) [MgO₆ octahedron]", "O1": "1 Mg at 2.07 Å, 1 Bi at 2.08 Å and 3 Sr (1 at 2.54, 1 at 2.68 and 1 at 3.15 Å)", "O2": "1 Mg at 2.08 Å, 1 Bi at 2.08 Å and 3 Sr (1 at 2.57, 1 at 2.76 and 1 at 2.92 Å)", "O3": "1 Mg at 2.07 Å, 1 Bi at 2.09 Å and 3 Sr (1 at 2.57, 1 at 2.77 and 1 at 2.88 Å)"}, "shortest_distances_of_other_pairs_Å": {"Sr–Mg": 3.39, "Sr–Bi": 3.41}, "lowest_mixture_of_other_formulas": [{"formula": "Sr4Bi2O9", "space_group": "P2_1/c", "share_of_atoms": 0.375, "formation_energy_eV_per_atom": -2.206, "structure_is_by_analogy": true}, {"formula": "Sr2Bi2O7", "space_group": "Imma", "share_of_atoms": 0.275, "formation_energy_eV_per_atom": -1.875, "structure_is_by_analogy": true}, {"formula": "MgO", "space_group": "Fm-3m", "share_of_atoms": 0.2, "formation_energy_eV_per_atom": -2.973, "structure_is_from": "the Materials Project"}, {"formula": "SrO2", "space_group": "C2/c", "share_of_atoms": 0.15, "formation_energy_eV_per_atom": -2.097, "structure_is_from": "OQMD"}], "energy_above_that_mixture_meV_per_atom": 87}, "notes_on_the_results": {"notes": ["The formation energy is relative to fcc Sr (ferromagnetic in r²SCAN, unlike the real metal; the moments lower that metal by about 8 meV per Sr atom), rhombohedral Bi, hcp Mg and O₂ molecules.", "The SrO₂ in the mixture lies 9 meV per atom below a measured form, which is in space group I4/mmm (COD 1010114).", "The magnetic order is undecided, since the lowest states are too close to rank with confidence.", "The crystal's carriers and moments are those of holes in its anions' p bands. A functional without exact exchange spreads such holes too far, and so can a hybrid on the same symmetric structure. A real crystal would probably trap them, on single anions or in bonds between two, and not be a magnetic metal."]}, "run_times": {"relaxation_and_ground_state": ["The learned potential PET-MAD, first guess at the structure, which DFT may not use (20 atoms): 13 s on 4 vCPUs (AMD EPYC).", "r²SCAN single point, 2 runs (20 atoms): 14 s (96 k-points, light settings) and 21 s (36 k-points, spin-polarised) on 4 vCPUs (AMD EPYC).", "r²SCAN single point, 37 runs (spin-polarised): from 8 s (20 atoms, 96 k-points, light settings) to 69 s (40 atoms, 168 k-points) on 16 vCPUs, summing to 12 min.", "r²SCAN relaxation, 3 runs (spin-polarised): from 29 s (20 atoms, 150 k-points, 6 steps) to 81 s (40 atoms, 168 k-points, 5 steps) on 16 vCPUs (AMD EPYC), summing to 3.0 min.", "r²SCAN single point with band energies, 2 runs (20 atoms, 336 k-points, spin-polarised): 28 s (bands at 10 k-points) and 2.2 min (bands at 226 k-points) on 16 vCPUs.", "r²SCAN single point with density of states (20 atoms, 64 k-points, 512-point k-mesh for the density of states, spin-polarised): 15 s on 16 vCPUs (AMD EPYC).", "r²SCAN+SOC single point with density of states (20 atoms, 64 k-points, 512-point k-mesh for the density of states): 88 s on 16 vCPUs (AMD EPYC).", "Together these used 5.3 vCPU-hours."]}}